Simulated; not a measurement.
{"formula": "KTaCl6", "space_group": "C2/c", "property": "orbital make-up of the electronic states", "method": {"name": "r²SCAN+rVV10, with Löwdin's projections of the states", "program": "our DFT code", "known_error": "In our tests on 61 crystals, our DFT code and VASP agreed within 0.05 eV on a centre and 1 point on a share nine times in ten, but another choice of orbitals often changes a share by 10 to 60% of itself, and typically moves a centre by 0.1 eV, or by 0.3 for an early metal's d and 0.7 for a metal's p."}, "notes": ["Our DFT code projects the states on free atoms' orbitals, made orthogonal by Löwdin's method, and our own script averages over energy, so counts and shares are approximate.", "A shell's centre is the mean energy of the middle 80% of its filled states, over all its element's atoms, and its marks are the means around their 10% and 90% points. Its count includes its share of the bonds, so a formally empty shell has one too.", "Energies are from the valence-band top, and states are counted down to −17 eV. A shell may have gaps between its marks, so its centre is a mean and needn't be a level. Weight in a distant band can pull a mark far out, and the centre too.", "The shares of the highest filled and the lowest empty state are means over any states that are degenerate with them. Those within 0.3 eV can differ, since a flatter band nearby can outweigh that state.", "The rest of the states lies in shells that aren't named, such as most elements' outer s, or in no orbital, as between the atoms. Most metals' empty p shells aren't projected on, so their neighbours' counts and shares take in part of that weight.", "These states are calculated without spin–orbit coupling, which would split Ta 5d.", "The remaining notes are on the crystal's structure and ground state.", "The gap of a halide in r²SCAN+rVV10 is typically 25 to 35% too narrow, by our tests."], "structure": {"cell": {"a": 11.735, "b": 6.111, "c": 11.823, "beta": 101.77}, "sites": [["K", "4e", 0, 0.09, 0.25], ["Ta", "4c", 0.25, 0.25, 0], ["Cl", "8f", 0.0767, 0.4033, 0.8933], ["Cl", "8f", 0.1453, 0.0649, 0.5319], ["Cl", "8f", 0.2132, 0.4077, 0.1709]], "relaxed_in": "r²SCAN+rVV10", "starting_structure": "a calculated one from the Materials Project"}, "values": {"filled_shells": {"K 3p": {"electrons_per_atom": 6.0, "centre_eV": -11.63, "lower_mark_eV": -11.7, "upper_mark_eV": -11.6}, "Ta 5d": {"electrons_per_atom": 3.2, "centre_eV": null, "lower_mark_eV": null, "upper_mark_eV": -2.1}, "Cl 3p": {"electrons_per_atom": 5.4, "centre_eV": -1.58, "lower_mark_eV": -3.4, "upper_mark_eV": -0.2}}, "shares_within_0.3_eV_of_the_valence_band_top_percent": {"Cl 3p": 99, "the rest": 1}, "shares_within_0.3_eV_of_the_conduction_band_bottom_percent": {"Ta 5d": 70, "Cl 3p": 25, "the rest": 6}, "shares_of_the_highest_filled_state_percent": {"Cl 3p": 99}, "shares_of_the_lowest_empty_state_percent": {"Ta 5d": 71, "Cl 3p": 19, "the rest": 10}}, "ground_state": {"method": "r²SCAN+rVV10", "program": "our DFT code", "energy_above_hull_meV_per_atom": 0, "magnetic_order": "none"}, "notes_on_the_results": {"notes": ["Part of Ta 5d lies far down, among the s bands, which pull its lower mark down to −12.1 eV, and can pull its centre too, which comes out at −3.72 eV, so neither is given as a value.", "The highest energy at which K 3p holds most of the states is −11.56 eV, and the next band begins 7.45 eV above that."]}, "run_times": {"this_property": ["Our DFT code, r²SCAN+rVV10 single point with density of states (16 atoms, 75 k-points, 605-point k-mesh for the density of states): 52 s on 16 vCPUs (Intel Xeon)."]}}